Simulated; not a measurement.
{"formula": "Mn2ZrAl", "space_group": "Fm-3m", "property": "plasma frequency and Fermi velocity", "method": {"name": "r²SCAN", "program": "The DFT code and BoltzTraP2 26.3.1", "known_error": "In our tests on 28 metals, its plasma frequencies missed the measured ones by 13% in the median and were mostly too high, most of all in the magnets Fe and FeSn, at 1.7 and 2.6 times the measured."}, "notes": ["BoltzTraP2 interpolated the bands from 120 irreducible k-points. The sums over the Fermi surface are at 300 K, without spin–orbit coupling. The plasma frequency is Drude's, unscreened. All electrons are taken to have one mean free path λ, which isn't calculated. Correlations that make electrons heavier are left out.", "These are the figures of the magnetic order that is given, and can change much with that order.", "The remaining notes are on the crystal's structure and ground state.", "r²SCAN can give a metal moments that are too large, or that the real one lacks, and can choose the wrong order.", "r²SCAN's large moments on Mn made several metals' volumes over 5% too large in our tests."], "structure": {"cell": {"a": 6.365}, "sites": [["Mn", "8c", 0.25, 0.25, 0.25], ["Zr", "4a", 0, 0, 0], ["Al", "4b", 0.5, 0.5, 0.5]], "relaxed_in": "r²SCAN", "starting_structure": "a calculated one from the Open Quantum Materials Database"}, "values": {"plasma_frequency_eV": 4.97, "rms_fermi_velocity_1e5_m_per_s": 4.48, "resistivity_times_mean_free_path_1e-16_ohm_m2": 9.23, "spin_polarisation_of_current_percent": 4}, "ground_state": {"method": "r²SCAN", "program": "dft", "energy_above_hull_meV_per_atom": 114, "magnetic_order": "ferrimagnetic"}, "notes_on_the_results": {"notes": ["The mean plasma frequency is 3.58 eV for the majority spin and 3.44 eV for the minority spin, which add in squares. In these sums the two spins have 0.28 and 0.48 states per eV and atom, with root-mean-square velocities of 5.32 and 3.90 × 10⁵ m/s. With one relaxation time, the current's spin polarisation is 4%, in favour of the majority spin."]}, "run_times": {"this_property": ["r²SCAN single point with band energies, 2 runs (4 atoms, 15×15×15 k-mesh, spin-polarised): 12 s (bands at 47 k-points) and 14 s (bands at 120 k-points) on 4 vCPUs (Intel Xeon).", "r²SCAN single point with band energies (4 atoms, 15×15×15 k-mesh, bands at 320 k-points, spin-polarised): 10 s on 16 vCPUs (Intel Xeon).", "BoltzTraP2, band interpolation and Boltzmann transport, 2 runs (4 atoms, 8 bands): 9 s (47 irreducible k-points) and 10 s (120 irreducible k-points) on 4 vCPUs (AMD EPYC).", "Together these used 5.7 vCPU-minutes."]}}